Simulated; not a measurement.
{"film": "amorphous InGaZnO₄ of low density (5.53 g/cm³)", "defect": "two H in an oxygen vacancy", "method": "Plane-wave PAW DFT in VASP 6.6.1, with the potentials In_d, Ga_d_GW, Zn, O and H, at 450 eV, in a periodic amorphous cell of about 72 metal atoms, made self-consistent at the one k-point (¼, ¼, ¼). Each run begins with a rough one in PBEsol, which in a charged cell gives a BRMIX warning, as it starts from neutral atoms. Every run is a single point at a structure that r²SCAN relaxed in our DFT code, in a cell that a learned potential had quenched. A defect's structure is a minimum from a search about one site. It needn't be the lowest there, nor its charge the stable one. The cell has one defect for about 100 O, and a uniform background cancels any charge. Its O are matched to the perfect film's by the least movement, which also names any vacant site, and a distance from the defect is from the nearest of that site and its H. r²SCAN and LAK are meta-GGAs, and HSE06 is a screened hybrid. A quadrupole coupling, as NMR sees it, is C_Q = eQV_zz/h, where V_zz is the largest principal value in size of the electric field gradient at the nucleus, with the atoms at rest and no spin. η is that tensor's asymmetry, from 0 to 1, and near 1 the sign of C_Q means little. Q is 2.85783 for ²H, −25.58 for ¹⁷O, 772 for ¹¹⁵In, 107 for ⁷¹Ga and 122 for ⁶⁷Zn, in mb (Pyykkö, Mol. Phys. 116, 1328, 2018), the last good to 8%. The cores are frozen, so their polarisation is left out. The atoms described are any H, any hydroxyl's O, the nearest metal to any H on metal and, where electrons are trapped, the nearby metal or pair of metals whose spheres gain most s electrons in r²SCAN. Beside an H, those must also match the metals that hold the electrons in our DFT code. If that leaves no O or no metal, the most changed one is added, which is that within 4 Å whose 1s level the defect moves most, up or down. In, Ga and Zn count as bonded to O within 2.65, 2.35 and 2.5 Å, and to H within 2.45, 2.2 and 2.25, and H to O within 1.3.", "film's_making": "The film is modelled by 8 cubic, periodic and stoichiometric cells of 168 atoms, with no surface and no hydrogen of their own. A learned potential cooled each from a melt, at 10 K/ps from 1,900 to 700 K, in a swollen box that it then released, which left it less dense, with wider voids. r²SCAN relaxed the cells to zero pressure, though a cube keeps a shear stress of about 1 GPa, and aged them: it put a vacancy (neutral, and +2) or a proton at each O, or a hydride beside each metal atom, relaxed, undid that and relaxed again, and kept any form that was over 0.04 eV lower with no O–O or metal–metal bond. A wider search can still find lower ones. A sputtered or ALD film isn't made so, and its structure may differ.", "known_errors": "Against PySCF's r²SCAN with all electrons in 11 small molecules, the gradients at In, Ga and Zn were on average 10 to 12% too small with the usual potentials, and 2 to 4% with semicore ones, which free the next s and p shells. With either they were about 4% too small at O, and 3% too large at H. In four cells of amorphous InGaZnO₄, semicore potentials raised In's by 10%, Ga's by 9% and Zn's by 4%. No value here is corrected for that. In five defects' cells with the usual potentials, a cutoff of 600 eV or four k-points moved an element's in r²SCAN by under 1% on average. No larger cell was tried, and no second code has repeated a film.", "lab_check": "Against seven measured couplings of Zn, Ga and O in crystalline oxides and hydroxides, r²SCAN's median miss was 20%, which misses our bar of 15%, LAK's 20% and HSE06's 18%. r²SCAN's were 20 to 26% too small at three Ga, 43% at the one Zn, and up to 17% too large at three O. With semicore potentials, which we tried afterwards, its median miss was 18%. We found none at In or H, or in a film.", "series": "Quadrupole couplings: pairs of H in oxygen vacancies in amorphous InGaZnO₄ of low density (5.53 g/cm³)", "cell": {"name": "cell 2, site 166", "atoms_with_no_defect": "In24 Ga24 Zn24 O96", "side_Å": 12.94, "film's_density_g/cm³": 5.53}, "charge": "0", "hydrogen_is": "two H on metals", "metals_about_the_vacant_site_in_the_perfect_film": "In3Ga", "atoms_within_4_Å_of_the_defect_or_described_below,_by_their_numbers_in_this_cell,_xyz_in_Å": "the vacant site: 2.54 -5.10 1.10; H 167: 0.00 0.00 0.00; H 168: 2.15 -5.14 1.01; Zn 55: 0.93 -0.87 0.88; Ga 43: 1.81 -5.38 -0.58; Zn 71: -0.66 1.61 0.49; In 2: 1.01 -5.89 2.62; In 0: 2.76 -2.97 2.25; O 89: 4.55 -3.60 1.23; O 154: 1.34 1.98 0.92; O 129: -2.45 0.65 0.35; O 104: 4.13 5.87 1.51; O 143: 1.93 -4.31 3.60; O 145: 0.09 -4.77 -0.78; O 156: 0.31 -2.07 -1.83; In 13: 5.29 -5.45 0.86; O 126: 2.84 -4.14 -1.53; O 121: 2.08 5.82 -1.01; O 106: -1.49 -2.04 1.28; O 165: 0.25 5.57 1.34; Ga 33: -2.76 0.16 -1.37; O 109: 2.33 -2.07 0.43; O 160: -1.46 0.45 -2.73; Ga 40: -2.56 -0.54 1.71; O 119: -0.83 -4.95 2.04; O 124: 1.53 1.45 -2.35; O 107: -0.85 2.91 -0.96; Zn 62: 2.43 2.01 -0.77; In 16: -1.16 -3.02 -0.56; Zn 65: 3.78 5.11 -0.25; O 140: 1.16 -1.45 2.74; O 150: -2.52 -1.68 -1.49; Ga 29: -0.55 -1.09 -3.18; O 83: 4.94 -6.26 -1.04; O 91: 2.11 5.58 3.69; O 102: -1.54 0.08 3.14; In 20: -1.16 -6.20 0.22; In 18: 4.16 -2.31 -0.51; O 155: -1.10 2.86 1.97; In 10: -0.34 2.29 -2.86; Ga 38: 3.70 4.90 3.05; Ga 32: 2.97 1.63 1.88; O 139: 3.76 1.05 0.36; Ga 26: -0.30 -1.07 3.80", "about_this_form": ["The film doesn't go back once this defect is undone, so its changes include a lasting rearrangement."], "nuclei": [{"nucleus": "²H of atom 167", "is": "an H on metal", "neighbours_(and_how_many_O_each_metal_has)": "Zn at 1.55 Å (2 O), Zn at 1.81 Å (4 O); nearest O at 2.56 and 2.56 Å", "C_Q_MHz": {"r²SCAN": 0.076, "LAK": 0.078, "HSE06": 0.078}, "η": {"r²SCAN": 0.28, "LAK": 0.27, "HSE06": 0.28}}, {"nucleus": "²H of atom 168", "is": "an H on metal", "neighbours_(and_how_many_O_each_metal_has)": "Ga at 1.64 Å (3 O), In at 2.11 Å (5 O); nearest O at 2.73 and 2.76 Å", "C_Q_MHz": {"r²SCAN": 0.062, "LAK": 0.065, "HSE06": 0.064}, "η": {"r²SCAN": 0.31, "LAK": 0.32, "HSE06": 0.31}}, {"nucleus": "¹⁷O of atom 154", "is": "the most changed O within 4 Å", "neighbours_(and_how_many_O_each_metal_has)": "Ga at 1.93 Å (4 O), Zn at 2.01 Å (4 O), Zn at 2.08 Å (4 O), In at 2.18 Å (5 O)", "from_the_defect_Å": 2.56, "in_the_perfect_film": "Zn at 1.89 Å (3 O), Ga at 1.94 Å (4 O), Zn at 1.98 Å (4 O), Zn at 2.31 Å (4 O)", "moved_from_there_Å": 0.92, "in_the_perfect_film_in_r²SCAN": {"C_Q_MHz": 3.98, "η": 0.39}, "C_Q_MHz": {"r²SCAN": -2.35, "LAK": -2.3, "HSE06": -2.36}, "η": {"r²SCAN": 0.94, "LAK": 0.91, "HSE06": 0.95}}, {"nucleus": "⁶⁷Zn of atom 55", "is": "the nearest metal to an H on metal", "neighbours": "O at 1.90 and 1.96 Å; H at 1.55 Å; nearest metal Zn at 2.98 Å", "from_the_defect_Å": 1.55, "in_the_perfect_film": "O at 1.85, 1.89 and 1.95 Å; nearest metal Ga at 2.92 Å", "moved_from_there_Å": 0.34, "in_the_perfect_film_in_r²SCAN": {"C_Q_MHz": 46.2, "η": 0.52}, "C_Q_MHz": {"r²SCAN": 46.4, "LAK": 47.2, "HSE06": 47.6}, "η": {"r²SCAN": 0.76, "LAK": 0.74, "HSE06": 0.8}}, {"nucleus": "⁷¹Ga of atom 43", "is": "the nearest metal to an H on metal", "neighbours": "O at 1.82, 1.83 and 1.87 Å; H at 1.64 Å; nearest metal Ga at 3.11 Å", "from_the_defect_Å": 1.64, "in_the_perfect_film": "O at 1.82, 1.84, 1.87 and 1.87 Å; nearest metal Ga at 3.10 Å", "moved_from_there_Å": 0.09, "in_the_perfect_film_in_r²SCAN": {"C_Q_MHz": -12.0, "η": 0.66}, "C_Q_MHz": {"r²SCAN": -13.1, "LAK": -13.3, "HSE06": -14.0}, "η": {"r²SCAN": 0.16, "LAK": 0.16, "HSE06": 0.16}}], "other_atoms_within_4_Å": {"columns": "the atom (and its neighbours), its distance from the defect in Å, C_Q in MHz in the perfect film in r²SCAN, the same here in r²SCAN, LAK and HSE06, and η here in r²SCAN", "rows": ["Zn 71 (4 O and 1 H, was 4 O) 1.81 -5.3 -6.9 7.1 7.1 0.98", "In 2 (5 O and 1 H, was 5 O) 2.11 -209 272 271 286 0.60", "In 0 (5 O, was 6 O) 2.43 -188 -263 -260 -278 0.48", "O 89 (In3, was In4) 2.52 -2.95 -4.15 -3.88 -4.37 0.85", "O 129 (Ga2Zn) 2.56 5.59 5.28 5.01 5.40 0.62", "O 104 (InGaZn) 2.57 5.35 4.88 4.52 5.08 0.26", "O 143 (In3Zn) 2.69 2.55 3.26 2.91 3.51 0.44", "O 145 (In2Ga) 2.76 4.58 4.36 3.93 4.64 0.92", "O 156 (InGa2) 2.78 4.79 5.47 5.18 5.63 0.21", "In 13 (4 O, was 5 O) 2.79 -205 -218 -215 -231 0.71", "O 126 (In2Ga2) 2.81 3.57 3.50 3.34 3.61 0.79", "O 121 (InGaZn) 2.83 4.94 -4.83 -4.55 -5.03 0.96", "O 106 (InGaZn) 2.83 3.77 4.04 3.78 4.22 0.96", "O 165 (In3) 2.94 5.08 5.54 5.11 5.81 0.68", "Ga 33 (4 O) 3.09 23.1 24.9 25.0 25.7 0.12", "O 109 (In2Zn) 3.10 3.90 4.11 3.70 4.38 0.25", "O 160 (InGa2) 3.13 4.16 4.21 3.87 4.45 0.69", "Ga 40 (4 O) 3.13 -15.9 -14.2 -14.1 -14.8 0.72", "O 119 (In3Zn) 3.16 -1.70 -1.80 -1.66 -1.85 0.09", "O 124 (In2Zn) 3.16 5.45 5.41 5.00 5.67 0.29", "O 107 (InGaZn) 3.18 4.23 4.11 3.74 4.36 0.58", "Zn 62 (4 O) 3.25 42.3 23.1 23.5 23.3 0.83", "In 16 (5 O) 3.28 160 171 167 178 0.40", "Zn 65 (4 O) 3.30 -26.2 -20.9 -21.1 -21.9 0.51", "O 140 (InGaZn2) 3.31 3.61 3.57 3.30 3.76 0.41", "O 150 (In2Ga) 3.38 5.02 5.08 4.75 5.27 0.69", "Ga 29 (4 O) 3.41 -10.7 -11.9 -11.8 -12.3 0.21", "O 83 (In2Zn2) 3.42 2.84 2.66 2.50 2.78 0.80", "O 91 (InGaZn, was In2GaZn) 3.47 -1.98 3.51 3.25 3.70 0.67", "O 102 (Ga2Zn) 3.50 4.93 4.87 4.52 5.06 0.44", "In 20 (6 O) 3.57 -126 98 96 104 0.79", "In 18 (6 O) 3.60 232 217 -213 228 0.99", "O 155 (In2Zn2) 3.65 -1.50 -1.93 -1.77 -2.11 0.29", "In 10 (6 O) 3.68 -201 -202 -202 -214 0.54", "Ga 38 (4 O, was 5 O) 3.71 15.7 14.5 14.7 14.9 0.64", "Ga 32 (4 O) 3.88 17.7 21.0 21.1 21.9 0.75", "O 139 (GaZn2) 3.92 5.34 4.47 4.14 4.63 0.68", "Ga 26 (4 O) 3.96 -12.5 10.9 10.9 11.3 0.78"]}, "run_times": ["r²SCAN ground state, with core levels and field gradients, in VASP, 2 runs (168 to 169 atoms): 964 to 1,280 s each on 16 vCPUs (Intel Xeon).", "LAK ground state, with core levels and field gradients, in VASP (169 atoms): 868 s on 16 vCPUs (AMD EPYC).", "HSE06 ground state, with core levels and field gradients, in VASP (169 atoms): 3,501 s on 16 vCPUs (Intel Xeon)."]}